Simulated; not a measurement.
{"formula": "Ba6RhAu2In", "space_group": "R3", "property": "orbital make-up of the electronic states", "method": {"name": "r²SCAN, with Löwdin's projections of the states", "program": "our DFT code", "known_error": "In our tests on 61 crystals, our DFT code and VASP agreed within 0.05 eV on a centre and 1 point on a share nine times in ten, but another choice of orbitals often changes a share by 10 to 60% of itself, and typically moves a centre by 0.1 eV, or by 0.3 for an early metal's d and 0.7 for a metal's p."}, "notes": ["Our DFT code projects the states on free atoms' orbitals, made orthogonal by Löwdin's method, and our own script averages over energy, so counts and shares are approximate.", "A shell's centre is the mean energy of the middle 80% of its filled states, over all its element's atoms, and its marks are the means around their 10% and 90% points. Its count includes its share of the bonds, so a formally empty shell has one too.", "Energies are from the Fermi level, and states are counted down to −12 eV, or −17 for Ba 5p, In 5s and In 5p. A shell may have gaps between its marks, so its centre is a mean and needn't be a level. Weight in a distant band can pull a mark far out, and the centre too.", "Densities of states are of both spins, and are converged to about 5%, except beside narrow peaks and in dips. Those at the Fermi level are averaged over about 0.1 eV, so beside a steep edge they take in its tail.", "The rest of the states lies in shells that aren't named, such as most elements' outer s, or in no orbital, as between the atoms. Most metals' empty p shells aren't projected on, so their neighbours' counts and shares take in part of that weight.", "The empty d shell of Ba is projected on for the shares, and not for the counts.", "The d shell of Ba is wide enough to take in part of the neighbours' states, so its weight at the Fermi level can be too high.", "These states are calculated without spin–orbit coupling, which would split Au 5d, Ba 5p and In 5p."], "caution": "The crystal's structure or ground state is in some doubt; see the notes after the results.", "values": {"filled_shells": {"Ba 5p": {"electrons_per_atom": 6.0, "centre_eV": -14.36, "lower_mark_eV": -14.6, "upper_mark_eV": -14.2}, "Rh 4d": {"electrons_per_atom": 9.1, "centre_eV": -1.84, "lower_mark_eV": -2.0, "upper_mark_eV": -1.5}, "Au 5d": {"electrons_per_atom": 9.8, "centre_eV": -4.68, "lower_mark_eV": -4.8, "upper_mark_eV": -4.5}, "In 5s": {"electrons_per_atom": 1.7, "centre_eV": -5.11, "lower_mark_eV": -6.0, "upper_mark_eV": -2.9}, "In 5p": {"electrons_per_atom": 3.0, "centre_eV": -1.05, "lower_mark_eV": -4.9, "upper_mark_eV": -0.3}}, "states_at_the_fermi_level_per_eV_per_atom": null, "mean_states_per_eV_per_atom_in_ranges_from_the_fermi_level": {"−1.5 to 0 eV": 0.59, "−0.3 to 0 eV": 0.46, "0 to 0.3 eV": 0.9, "0 to 1.5 eV": 1.14}, "shares_at_the_fermi_level_percent": {"Ba 5d": 60, "In 5p": 12, "Rh 4d": 2, "Au 5d": 1, "In 5s": 1, "the rest": 24}, "states_at_the_fermi_level_per_eV_per_atom_of_its_element": null}, "structure": {"cell": {"a": 8.137, "c": 22.153}, "sites": [["Ba", "9b", 0.0092, 0.6555, 0], ["Ba", "9b", 0.0123, 0.3927, 0.1787], ["Rh", "3a", 0, 0, 0.6079], ["Au", "3a", 0, 0, 0.2318], ["Au", "3a", 0, 0, 0.7484], ["In", "3a", 0, 0, 0.1046]], "relaxed_in": "r²SCAN", "starting_structure": "a calculated one from the Alexandria database"}, "ground_state": {"method": "r²SCAN", "program": "our DFT code", "energy_above_hull_meV_per_atom": null, "magnetic_order": "ferrimagnetic", "kind_of_order_is_decided_in_this_method": false}, "notes_on_the_results": {"notes": ["No value is given for the states at the Fermi level, since the states vary too steeply with energy there for an average to describe them.", "Within 1.5 eV of the Fermi level the density of states, per eV and atom and averaged over about 0.1 eV, is highest (1.47) at +1.30 eV. Within 1.5 eV of the Fermi level it is lowest (0.38) at −0.10 eV.", "The remaining notes are on the crystal's structure and ground state.", "The magnetic order is undecided, since the lowest states are too close to rank with confidence. The spin density's absolute value adds up to 1.44 μB per formula unit, and the moments within atomic spheres, without their signs, to 0.05. Before it's relaxed, this state lies 4.2 meV per atom below the one without spin, and 4.1 on a finer k-mesh. DFT often gives a metal weak moments that the real one lacks, so this one's may not be real.", "The lowest antiferromagnetic state lies 1.0 meV per atom above this one, with the full k-points and before either is relaxed.", "A further run with spin–orbit coupling ended with markedly other moments than the ground state's, which may or may not be the coupling's doing.", "The energy above the hull has no value, since the competing phases weren't searched for spins that no one atom holds, which could lower them too. The crystal's state without spin lies at least 75 meV per atom above the hull, by our list of measured and predicted phases in the same method, and perhaps much more."]}, "run_times": {"this_property": ["Our DFT code, r²SCAN single point with density of states, 4 runs (10 atoms, 6×6×6 k-mesh, 10×10×10 k-mesh for the density of states, spin-polarised): 7.3 to 12 min each on 16 vCPUs (Intel Xeon), summing to 38 min.", "Of these, the runs added for the analysis of the shells (methods run: r²SCAN) used 4.9 vCPU-hours.", "Of these, the runs added for the analysis of the Fermi level (methods run: r²SCAN) used 5.2 vCPU-hours.", "A calculation may also rest on runs that weren't added for it."]}}